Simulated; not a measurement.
{"formula": "Pd6Au5Bi", "space_group": "Immm", "property": "Bader charges", "method": {"name": "r²SCAN, with Bader's analysis of the density", "program": "our DFT code", "known_error": "In our tests on over 100 crystals, our DFT code's and VASP's mean charges of an element differed by 0.01 e in the median, and by about 0.3 e at most, in perchlorates, where our DFT code's match a calculation with all the electrons."}, "notes": ["Sites are numbered by element in the order of the structure's list, and are given only where an element's atoms differ by 0.05 e or more.", "A Bader charge is not an oxidation state: in a salt it's usually smaller, and in an alloy it also counts how the atoms share the space.", "Our own script averages the atoms' charges, and gives any maximum of the density on a bond between two like atoms of a non-metal or metalloid to those atoms.", "Electrons between the atoms, as in an electride, count as an atom's unless the density has a maximum there.", "The values leave out spin–orbit coupling."], "structure": {"cell": {"a": 4.261, "b": 7.467, "c": 12.658}, "sites": [["Pd", "4g", 0, 0.2532, 0], ["Pd", "8l", 0, 0.2464, 0.3353], ["Au", "2b", 0, 0.5, 0.5], ["Au", "4i", 0, 0, 0.1645], ["Au", "4j", 0.5, 0, 0.3219], ["Bi", "2c", 0.5, 0.5, 0]], "relaxed_in": "r²SCAN", "starting_structure": "a calculated one from the Alexandria database"}, "values": {"mean_charges_e": {"Pd": -0.01, "Au": -0.15, "Bi": 0.78}, "charges_of_unlike_sites_e": {"Pd1": -0.05, "Pd2": 0.01, "Au1": -0.12, "Au2": -0.12, "Au3": -0.2}, "mean_basin_volumes_Å3": {"Pd": 15.6, "Au": 17.9, "Bi": 18.0}}, "ground_state": {"method": "r²SCAN", "program": "our DFT code", "energy_above_hull_meV_per_atom": 0, "magnetic_order": "none"}, "run_times": {"this_property": ["Our DFT code, r²SCAN single point with Bader charges (12 atoms, 480 k-points): 13 s on 16 vCPUs (AMD EPYC)."]}}